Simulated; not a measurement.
{"formula": "Ba2Zn3", "space_group": "Cmcm", "property": "relaxed structure and formation energy", "method": {"name": "r²SCAN", "program": "dft", "known_error": "On layered and molecular crystals in our tests, it missed measured formation enthalpies by 0.09 eV per atom on average, and without dispersion forces made volumes 4% too large. Its competing phases and elements may have used any of our builds. Put on one zero, their energies agreed within 0.13 meV per atom in nine of ten, but about one magnetic run in fifty ended in another state."}, "notes": ["The hull is built from a list of measured and predicted phases of these elements, in the same method. Most of those were relaxed by a learned potential and then loosely by DFT, which in a few left the potential's cell as it was.", "The states at the Fermi level are averaged over about 0.1 eV.", "A label such as Ba1 counts that element's sites, in the structure's order.", "The formation energy is relative to bcc Ba and hcp Zn."], "structure": {"cell": {"a": 4.579, "b": 29.829, "c": 4.638}, "sites": [["Ba", "4c", 0, 0.0666, 0.25], ["Ba", "4c", 0, 0.8018, 0.25], ["Zn", "4c", 0, 0.3874, 0.25], ["Zn", "4c", 0, 0.4774, 0.25], ["Zn", "4c", 0, 0.6574, 0.25]], "relaxed_in": "r²SCAN", "before_relaxation": {"source": "a guess, made by putting other elements into a known structure and scaling its cell", "space_group": "Cmcm", "cell": {"a": 4.476, "b": 29.503, "c": 4.767}, "sites": [["Ba", "4c", 0, 0.0688, 0.25], ["Ba", "4c", 0, 0.7971, 0.25], ["Zn", "4c", 0, 0.3845, 0.25], ["Zn", "4c", 0, 0.4769, 0.25], ["Zn", "4c", 0, 0.6647, 0.25]]}}, "values": {"formation_energy_eV_per_atom": -0.182, "energy_above_hull_meV_per_atom": 33, "cohesive_energy_eV_per_atom": 1.88, "band_gap_eV": 0.0, "states_at_fermi_level_per_eV_per_atom": 0.8, "unenhanced_sommerfeld_coefficient_mJ_per_K2_per_mol_of_atoms": 1.89, "density_g_per_cm3": 4.94, "volume_Å3_per_atom": 31.68, "magnetic_order": "none", "dimensions_of_bonding": 2, "is_polar": false, "nearest_neighbours_Å": {"Zn–Zn": 2.68, "Ba–Zn": 3.43}, "neighbours": {"Ba1": "12 Zn (6 at 3.51, 4 at 3.54 and 2 at 3.55 Å)", "Ba2": "6 Zn (2 at 3.43 and 4 at 3.48 Å)", "Zn1": "3 Zn (2 at 2.68 and 1 at 2.69 Å) and 6 Ba (2 at 3.43 and 4 at 3.54 Å)", "Zn2": "3 Zn (2 at 2.68 and 1 at 2.69 Å) and 6 Ba at 3.51 Å", "Zn3": "2 Zn at 2.68 Å (120° apart) and 6 Ba (4 at 3.48 and 2 at 3.55 Å)"}, "lowest_mixture_of_other_formulas": [{"formula": "BaZn5", "space_group": "Cmcm", "share_of_atoms": 0.533, "formation_energy_eV_per_atom": -0.26, "structure_is_from": "the Materials Project"}, {"formula": "Ba2Zn", "space_group": "I4/mmm", "share_of_atoms": 0.467, "formation_energy_eV_per_atom": -0.149, "structure_is_from": "the Materials Project"}], "energy_above_that_mixture_meV_per_atom": 26}, "notes_on_the_results": {"notes": ["DFT reaches this structure both by itself and after a learned potential has taken the relaxation's first steps. No distortion of lower symmetry was looked for, except any that an order of spins or orbitals brings, so the crystal may be unstable against one.", "The strongest bonds, judged by their lengths, form layers, and the shortest contact between those is Ba–Zn at 4.31 Å.", "The crystal lies 33 meV per atom above another structure of this formula, one from Alexandria in space group Immm. That structure has a formation energy of −0.215 eV per atom and 29.8 Å³ per atom, and is listed with 5 atoms in its primitive cell. On its own mesh of k-points, that structure's gap is zero in r²SCAN.", "No lower state came from starting with parallel spins."]}, "run_times": {"relaxation_and_ground_state": ["The learned potential PET-MAD, first guess at the structure, which DFT may not use (10 atoms): 12 s on 4 vCPUs (AMD EPYC).", "r²SCAN single point, 5 runs (10 atoms): from 17 s (120 k-points, light settings) to 64 s (30 k-points, spin-polarised) on 4 vCPUs (Intel Xeon), summing to 3.4 min.", "r²SCAN single point (10 atoms, 432 k-points): 10 s on 16 vCPUs (AMD EPYC).", "r²SCAN relaxation, 3 runs (10 atoms): from 9 s (120 k-points, 6 steps) to 16 s (432 k-points, 5 steps) on 16 vCPUs (AMD EPYC), summing to 38 s.", "r²SCAN relaxation (10 atoms, 60 k-points, 4 steps): 40 s on 4 vCPUs (Intel Xeon).", "r²SCAN single point with band energies (10 atoms, 243 k-points, bands at 150 k-points): 8 s on 16 vCPUs (AMD EPYC).", "Together these used 32 vCPU-minutes."]}}